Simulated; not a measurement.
{"material": "amorphous SiO₂/largely crystalline HfO₂ with an oxide layer of 75% Sm and 25% Zr", "family": "dipole layers between amorphous silica and largely crystalline hafnia", "design": {"dopant": "Zr", "codopant": "Sm", "share": 75}, "added_cations_1e14_per_cm2": {"Sm": 5.44, "Zr": 1.81}, "method": "Learned potentials made this structure. NEP89 quenched the two films, and PET-MAD relaxed them, and then, with every mass set to 25 u, melted the middle of the stack at 5000 K, held it at 3200 K for 4.5 ps, cooled it to 1400 K in 9 ps and then to 100 K, and relaxed it. r²SCAN in our DFT code at 500 eV (PAW, Γ point, dipole correction) then relaxed it for up to 12 steps, towards 0.12 eV/Å. Atoms tagged 0 stayed where the potentials put them, and those tagged 2 moved as one body. The undoped stacks' and crystalline oxides' values were calculated beforehand in our DFT code, with the same PAW files. A threshold shift is the vacuum step of a blank, which is the same stack with a layer of HfO₂, less this stack's. The learned potential is poor for open 4f shells, so it melted Y in place of Sm, and only the DFT relaxation tells the two apart. There Sm is trivalent, with its 4f electrons held in the core, so their levels are left out of the gap.", "check_against_measurements": "This method missed its check: for six elements, differences between mean shifts were 0.32 V off, where 0.25 was allowed and predicting no change gives 0.44. That supports a large change's direction, and not its size. The other quantities are unchecked. No measured shift was compared for Sm. No measured shift was compared for Zr.", "limits": "There is no silicon channel, gate metal or fixed charge, and the layer was put at the interface by hand. The potentials have no explicit long-range electrostatics. PET-MAD's energies favour large dipoles more than r²SCAN's do, so it probably exaggerates differences between layers. The slab's free faces can set its gap. The melt's height is fixed by an assumed volume for each oxide, which the added thickness mostly repeats.", "note": "This is one small glass. Its step scatters from glass to glass by 0.6 to 1.2 V, depending on the layer, so only the mean of many is a prediction. A state's shares are as our DFT code divides it among the atoms, and another division would give other shares.", "caution": "Some of these results are doubtful; see the notes after them.", "zero_of_the_shifts": "The blank only adds HfO₂ to HfO₂, which should shift nothing, yet its vacuum step lies 0.26 ± 0.05 V from that of the stack with no layer, for an unknown cause. So the zero of these shifts is unsure by about that much, and those from the blank were mostly more negative than the measured ones.", "threshold_shift_of_all_cells_V": {"mean": -0.406, "standard_error": 0.067, "cells": 128, "mean_from_the_stack_with_no_layer": -0.142}, "r2SCAN": {"vacuum_step_hafnia_less_silica_eV": -0.879, "slab_gap_eV": 4.346, "highest_filled_state_shares": {"O": 0.95, "Si": 0.02, "Hf": 0.02, "Sm": 0.01, "Zr": 0.0}, "lowest_empty_state_shares": {"O": 0.39, "Si": 0.0, "Hf": 0.58, "Sm": 0.01, "Zr": 0.02}, "threshold_shift_V": -0.539, "largest_force_left_eV_per_angstrom": 0.23, "dopants": {"Sm": {"effective_coordination_number": 5.26, "oxygen_bond_angstrom": 2.33, "share_of_its_oxygens_on_Si": 0.5, "share_of_its_oxygens_on_Hf": 0.57}, "Zr": {"effective_coordination_number": 4.74, "oxygen_bond_angstrom": 2.033, "share_of_its_oxygens_on_Si": 0.4, "share_of_its_oxygens_on_Hf": 0.5}}, "Si_O_Si_bridges": 39, "oxygens_on_one_Si": 18, "O_O_bonds": 0}, "structure_from_the_learned_potentials": {"cell_angstrom": [10.5, 10.5, 30.0], "elements": "O O O O O O Si O O O O O Si Si O O Si O O Si O O Si Si O O O Si O Si Si O O O O O Si O O O Si O O Si Si Si O Si Si Si Si Si O O Si Si O O O O O Si O O Si O O O O O O O Hf O Hf Hf O Hf Hf Hf O Hf O O O O O O O Hf Hf O Hf Hf O O O O Hf O O O Hf O O O O Hf O O O O O Hf O O O Hf Hf Hf O Hf O O O Hf Hf O O O O O O O O O O Hf Hf O O O Hf O Sm Zr O Sm O O O Sm O O O O Zr O O Sm O O O Sm Sm", "tags": "110111010000111101000011111101010110011010100010111110011111100110000001211121212222122121212111212211212112111221112111122221221122122221211122111111111111111111111", "positions_angstrom": [[0.036, 6.72, 18.588], [5.451, 8.274, 11.15], [5.738, 10.232, 6.562], [0.417, 6.644, 12.057], [10.141, 4.04, 11.706], [6.039, 3.904, 10.867], [6.43, 6.566, 7.79], [6.457, 4.48, 15.065], [1.25, 0.537, 7.675], [0.655, 1.933, 5.555], [3.642, 8.702, 7.0], [6.142, 5.999, 9.312], [5.942, 5.542, 10.91], [4.072, 7.444, 10.881], [10.038, 1.418, 9.395], [1.724, 10.306, 14.639], [0.728, 7.141, 8.191], [2.341, 1.984, 9.615], [9.621, 7.134, 5.645], [8.644, 1.46, 8.529], [10.139, 5.967, 7.949], [3.02, 0.403, 5.882], [2.737, 5.31, 14.304], [6.337, 1.025, 13.485], [6.597, 5.74, 12.394], [4.96, 1.621, 10.566], [0.295, 9.156, 11.429], [0.283, 5.164, 12.698], [0.461, 9.756, 5.45], [0.32, 9.679, 15.055], [0.999, 1.764, 8.712], [5.039, 10.136, 17.042], [2.16, 6.698, 7.539], [1.061, 7.38, 9.71], [4.883, 2.901, 8.595], [4.944, 6.432, 7.076], [1.363, 0.512, 6.059], [7.54, 2.352, 9.412], [7.325, 0.344, 14.587], [7.773, 0.113, 8.303], [3.919, 1.72, 9.291], [8.379, 9.39, 6.133], [10.456, 1.356, 18.791], [7.14, 9.61, 7.19], [4.124, 10.233, 6.94], [3.674, 7.267, 7.711], [6.256, 8.255, 13.618], [10.28, 2.947, 6.54], [1.14, 7.799, 11.242], [9.478, 9.562, 12.285], [8.212, 0.556, 15.898], [6.003, 2.691, 9.807], [7.075, 2.409, 12.969], [0.056, 8.493, 7.596], [9.87, 8.713, 6.143], [6.531, 8.905, 12.194], [4.921, 1.554, 14.064], [7.823, 9.928, 16.99], [8.118, 8.782, 11.794], [1.925, 2.199, 16.693], [6.193, 10.482, 12.286], [9.252, 5.818, 6.592], [8.962, 2.128, 7.078], [4.362, 5.873, 11.195], [0.478, 5.255, 18.067], [9.746, 4.379, 5.949], [3.961, 7.389, 9.306], [6.796, 8.162, 7.853], [7.65, 5.815, 6.998], [4.055, 0.388, 8.433], [0.745, 3.134, 7.855], [2.73, 7.994, 11.599], [5.191, 6.677, 23.02], [5.312, 4.318, 20.744], [3.199, 3.738, 17.254], [7.116, 8.047, 20.388], [5.19, 2.793, 24.494], [5.122, 0.666, 18.784], [3.441, 4.089, 24.124], [10.294, 2.784, 20.405], [1.691, 2.793, 24.496], [6.942, 9.34, 24.121], [10.441, 0.31, 22.735], [6.941, 2.839, 22.539], [1.739, 1.888, 20.851], [5.194, 8.045, 24.491], [5.191, 10.485, 24.546], [0.648, 4.038, 19.099], [3.439, 2.838, 22.539], [3.236, 8.182, 20.375], [3.441, 9.339, 24.121], [6.792, 1.9, 18.769], [6.939, 4.089, 24.124], [5.997, 6.563, 14.547], [3.382, 1.899, 18.806], [3.691, 7.274, 18.675], [3.441, 0.311, 22.732], [3.377, 4.479, 19.213], [8.689, 6.675, 23.022], [10.444, 8.089, 22.535], [6.791, 4.451, 18.68], [8.627, 1.548, 20.871], [10.441, 9.337, 24.123], [8.097, 2.088, 16.465], [3.442, 5.562, 22.734], [4.843, 7.58, 15.938], [5.182, 1.709, 20.827], [1.691, 6.675, 23.019], [1.984, 6.552, 14.955], [8.787, 4.048, 20.485], [3.182, 3.983, 15.156], [8.692, 8.044, 24.492], [8.691, 10.486, 24.551], [7.025, 3.206, 20.393], [5.169, 7.14, 20.838], [9.79, 5.363, 13.949], [10.442, 2.837, 22.542], [6.429, 3.556, 16.918], [10.416, 7.71, 20.337], [3.621, 3.0, 20.524], [6.439, 9.725, 19.414], [5.192, 1.426, 23.021], [3.442, 8.088, 22.537], [1.691, 5.235, 24.547], [5.191, 5.235, 24.548], [5.103, 5.656, 19.141], [1.691, 1.425, 23.023], [8.692, 2.794, 24.496], [2.341, 9.95, 17.324], [3.687, 10.055, 19.802], [8.687, 5.235, 24.55], [6.94, 5.561, 22.734], [1.732, 6.87, 20.932], [6.945, 8.09, 22.536], [1.691, 8.043, 24.49], [6.944, 0.313, 22.733], [1.692, 10.484, 24.549], [1.854, 0.408, 18.95], [10.44, 4.089, 24.125], [8.919, 9.037, 19.923], [8.641, 6.8, 20.942], [4.857, 2.368, 16.845], [8.693, 1.426, 23.024], [10.439, 5.561, 22.736], [8.453, 0.373, 19.003], [6.283, 8.454, 17.076], [1.824, 4.722, 13.074], [3.356, 0.76, 15.743], [10.048, 2.55, 14.203], [0.395, 8.405, 16.056], [9.849, 0.37, 15.766], [2.58, 7.658, 16.733], [9.908, 4.811, 16.889], [9.818, 9.137, 13.843], [6.577, 7.178, 18.623], [1.299, 9.21, 19.923], [9.139, 2.551, 12.588], [4.249, 5.747, 13.806], [1.903, 5.41, 17.286], [9.644, 6.65, 15.569], [7.49, 7.209, 15.852], [4.875, 4.969, 17.189], [9.281, 0.646, 12.106], [10.371, 2.668, 16.268], [5.253, 3.743, 13.398]]}, "structure_after_r2SCAN": {"cell_angstrom": [10.5, 10.5, 30.0], "elements": "O O O O O O Si O O O O O Si Si O O Si O O Si O O Si Si O O O Si O Si Si O O O O O Si O O O Si O O Si Si Si O Si Si Si Si Si O O Si Si O O O O O Si O O Si O O O O O O O Hf O Hf Hf O Hf Hf Hf O Hf O O O O O O O Hf Hf O Hf Hf O O O O Hf O O O Hf O O O O Hf O O O O O Hf O O O Hf Hf Hf O Hf O O O Hf Hf O O O O O O O O O O Hf Hf O O O Hf O Sm Zr O Sm O O O Sm O O O O Zr O O Sm O O O Sm Sm", "tags": "110111010000111101000011111101010110011010100010111110011111100110000001211121212222122121212111212211212112111221112111122221221122122221211122111111111111111111111", "positions_angstrom": [[-0.009, 6.988, 19.026], [5.433, 8.358, 11.33], [5.738, 10.232, 6.562], [0.345, 6.718, 12.06], [10.234, 4.117, 11.942], [5.917, 3.863, 10.826], [6.43, 6.566, 7.79], [6.512, 4.857, 15.31], [1.25, 0.537, 7.675], [0.655, 1.933, 5.555], [3.642, 8.702, 7.0], [6.142, 5.999, 9.312], [6.01, 5.507, 10.86], [4.109, 7.48, 10.913], [10.036, 1.414, 9.39], [1.642, 10.584, 15.082], [0.728, 7.141, 8.191], [2.333, 1.961, 9.632], [9.621, 7.134, 5.645], [8.644, 1.46, 8.529], [10.139, 5.967, 7.949], [3.02, 0.403, 5.882], [2.7, 5.698, 14.528], [6.27, 1.191, 13.727], [6.852, 5.641, 12.198], [5.002, 1.52, 10.544], [0.27, 9.206, 11.584], [0.289, 5.328, 12.882], [0.461, 9.756, 5.45], [0.225, 9.937, 15.373], [0.999, 1.764, 8.712], [5.027, 10.516, 17.602], [2.16, 6.698, 7.539], [0.998, 7.473, 9.714], [4.85, 2.872, 8.603], [4.944, 6.432, 7.076], [1.363, 0.512, 6.059], [7.529, 2.36, 9.386], [7.187, 0.563, 14.932], [7.773, 0.113, 8.303], [3.914, 1.693, 9.316], [8.379, 9.39, 6.133], [10.549, 1.621, 19.237], [7.14, 9.61, 7.19], [4.124, 10.233, 6.94], [3.674, 7.267, 7.711], [6.271, 8.077, 13.838], [10.28, 2.947, 6.54], [1.106, 7.856, 11.263], [9.504, 9.666, 12.503], [8.079, 0.816, 16.227], [5.986, 2.645, 9.798], [7.113, 2.466, 13.093], [0.056, 8.493, 7.596], [9.87, 8.713, 6.143], [6.48, 8.906, 12.488], [4.92, 1.892, 14.26], [7.733, 10.192, 17.338], [8.085, 8.934, 12.106], [2.005, 2.57, 17.072], [6.053, 10.464, 12.713], [9.252, 5.818, 6.592], [8.962, 2.128, 7.078], [4.466, 5.927, 11.286], [0.398, 5.532, 18.453], [9.746, 4.379, 5.949], [3.961, 7.389, 9.306], [6.796, 8.162, 7.853], [7.65, 5.815, 6.998], [4.055, 0.388, 8.433], [0.745, 3.134, 7.855], [2.714, 7.991, 11.575], [5.202, 6.906, 23.472], [5.313, 4.538, 21.142], [3.222, 4.153, 17.467], [7.151, 8.184, 20.859], [5.202, 3.022, 24.945], [5.154, 0.826, 19.434], [3.452, 4.318, 24.575], [10.306, 3.044, 20.834], [1.702, 3.022, 24.947], [6.953, 9.569, 24.573], [10.452, 0.539, 23.187], [6.952, 3.068, 22.991], [1.764, 2.149, 21.29], [5.205, 8.274, 24.943], [5.202, 10.714, 24.997], [0.596, 4.324, 19.496], [3.45, 3.067, 22.99], [3.249, 8.337, 20.835], [3.452, 9.568, 24.573], [6.8, 2.014, 19.292], [6.95, 4.318, 24.575], [5.739, 6.867, 15.273], [3.472, 2.045, 19.267], [3.757, 7.527, 19.102], [3.452, 0.54, 23.183], [3.454, 4.669, 19.487], [8.7, 6.904, 23.473], [10.456, 8.318, 22.986], [6.709, 4.571, 19.014], [8.675, 1.787, 21.32], [10.452, 9.566, 24.574], [7.986, 2.356, 16.793], [3.453, 5.791, 23.186], [4.7, 8.126, 16.425], [5.173, 1.937, 21.322], [1.702, 6.904, 23.471], [1.972, 6.955, 15.196], [8.758, 4.267, 20.858], [3.025, 4.433, 15.492], [8.703, 8.273, 24.944], [8.702, 10.715, 25.002], [7.021, 3.4, 20.812], [5.171, 7.309, 21.288], [9.832, 5.573, 14.155], [10.453, 3.066, 22.993], [6.432, 3.908, 17.14], [10.43, 7.92, 20.797], [3.631, 3.248, 20.919], [6.457, 9.788, 19.759], [5.203, 1.655, 23.472], [3.453, 8.317, 22.988], [1.702, 5.464, 24.998], [5.202, 5.464, 25.0], [5.139, 5.885, 19.52], [1.702, 1.654, 23.474], [8.704, 3.023, 24.948], [2.294, 10.276, 17.801], [3.691, 10.226, 20.394], [8.698, 5.464, 25.001], [6.951, 5.79, 23.185], [1.731, 7.049, 21.384], [6.956, 8.319, 22.987], [1.702, 8.272, 24.942], [6.955, 0.542, 23.185], [1.703, 10.713, 25.0], [1.902, 0.635, 19.486], [10.451, 4.318, 24.577], [8.911, 9.252, 20.511], [8.669, 6.966, 21.394], [4.837, 2.842, 17.062], [8.704, 1.655, 23.476], [10.45, 5.79, 23.187], [8.55, 0.556, 19.382], [6.208, 8.788, 17.684], [1.86, 5.049, 13.287], [3.426, 1.046, 16.151], [9.994, 2.751, 14.456], [0.228, 8.706, 16.433], [9.705, 0.615, 16.033], [2.419, 7.994, 17.16], [9.824, 5.107, 17.263], [9.862, 9.311, 14.089], [6.647, 7.327, 19.098], [1.314, 9.38, 20.341], [9.179, 2.661, 12.791], [4.249, 6.08, 14.068], [1.815, 5.728, 17.664], [9.49, 6.923, 15.795], [7.321, 7.542, 16.395], [4.95, 5.47, 17.399], [9.391, 0.759, 12.308], [10.39, 2.948, 16.566], [5.436, 4.137, 13.411]]}, "notes_on_the_results": {"known_limit": "Where our DFT code holds a lanthanide's 4f shell in the core, it uses pslibrary's PAW files with an added f projector. That projector was set by agreement with VASP, so a repeat in VASP isn't wholly independent. "}, "run_times": ["melt and quench of 2 cells with the learned potential PET-MAD, 64 runs (165 atoms): 2,221 to 6,675 s each on 4 vCPUs (AMD EPYC, Intel Xeon).", "r²SCAN relaxation in our DFT code, 128 runs (165 atoms): 161 to 1,222 s each on 16 vCPUs (AMD EPYC, Intel Xeon).", "HSE06 single point in our DFT code, 4 runs (165 atoms): 526 to 1,057 s each on 16 vCPUs (AMD EPYC, Intel Xeon)."]}